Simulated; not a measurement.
{"material": "TiB₂ on F-terminated diamond(001)", "family": "contacts to diamond", "design": {"semiconductor": "diamond", "face": "(001)", "contact": "TiB2", "termination": "F"}, "name": "TiB₂ on F-terminated diamond(001)", "semiconductor": "diamond", "semiconductor_face": "(001)", "contact": "TiB2", "contact_structure": "AlB₂ type", "contact_space_group": "P6/mmm", "spin": "none, so any magnetic order is left out", "terminating_element": "F", "segregated_element": null, "method": "Periodic cells of alternating semiconductor and contact, each with two interfaces and its own orientation of the contact, which takes the strain. The learned potential PET-MAD chose each cell's endings and arrangement. Our DFT code then relaxed all but the semiconductor's middle in r²SCAN (PAW, 480 eV). A barrier joins r²SCAN's Fermi level to the bulk's HSE06 band edges through the electrostatic potential in that middle, with spin–orbit coupling in the valence edge. It and the interface energy are means of the cell's two interfaces. The interface energy is against the bulk semiconductor and the strained contact, whose strain energy is the learned potential's, at the chemical potentials given, which are in the middle of any range that is left free, and against the pure element for any added atoms. That with no reservoir has each cell at the potentials that favour it least, of those that the two crystals allow. A relaxation has settled once its forces are under 0.12 eV/Å and the next step promises under 0.03 eV, or once they are under 0.35 eV/Å and two steps have gained under 0.03 eV.", "check_against_measurements": {"summary": "This method failed its comparison with measurements on such contacts. Against published hole barriers of 38 contacts on bare or terminated diamond, it was 0.62 eV off (root mean square), and 0.31 eV too high on average. The difference between two contacts or terminations was 0.66 eV off, which ties with the 0.67 eV of predicting none. Compounds and interface energies are unchecked. That comparison came before terminated faces were made to keep their order, and a rerun of most of those cases was no better. The calculated gap is 5.30 eV, against a measured 5.47 (as quoted by Baumann and Nemanich, Journal of Applied Physics 83, 2072, 1998). So these values are this method's, and aren't known to be a real contact's.", "properties": {}}, "notes": ["with one cell, the barrier is that of the arrangement found, and another search could give a different one", "the interface energy includes the added atoms' binding, against their own gas or crystal, so it can be negative", "every interface is clean and at 0 K; the search lets the outer 3 to 4 Å of each crystal mix, which for a reactive metal can take up most or all of the contact, as that may be only 11 Å thick", "the search is short and can miss the lowest arrangement, and the barriers have no image lowering or band bending", "the k-mesh is shifted to leave out the zone's centre, so states at a band's very edge aren't sampled; a negative barrier means that the Fermi level lies in the band, and its size is rough", "VASP supplied the band edges' small steps from the k-mesh to the true extrema, and the spin–orbit shift", "each face has one terminating atom for each of its outer atoms, and the search favoured arrangements that keep that layer on it under the contact"], "electron_barrier_eV": 0.39, "hole_barrier_eV": 4.91, "hse06_band_gap_eV": 5.3, "interface_energy_J_per_m2": -0.41, "interface_energy_with_no_reservoir_J_per_m2": 0.92, "values_are": "means over the cells", "cells_without_a_result": 0, "barrier_standard_error_eV": 0.23, "barrier_standard_error_is": "from the 0.23 eV by which such a contact's cells usually scatter", "chemical_potentials_against_the_elements_eV": {"C": 0.0, "Ti": -1.68, "B": -0.84}, "cells": [{"contact_face": "(10-10)", "contact_strains_percent": [5.3, -1.2], "area_angstrom2": 50.7, "formula": "C152B50F16Ti30", "electron_barrier_eV": 0.39, "hole_barrier_eV": 4.91, "interface_energy_J_per_m2": -0.41, "k_mesh": [4, 4, 1], "largest_force_eV_per_angstrom": 0.196, "relaxation_settled": true, "thickest_mixed_layer_angstrom": 0.0, "contact_atoms": 80, "contact_atoms_over_3.6_angstrom_from_the_semiconductors": 80, "structure_from_the_learned_potential": {"lattice_angstrom": [[5.035, 5.035, 0.0], [-5.035, 5.035, 0.0], [-1.153, 2.134, 35.669]], "species": ["Ti", "Ti", "Ti", "Ti", "Ti", "B", "B", "B", "B", "B", "B", "B", "B", "B", "B", "Ti", "Ti", "Ti", "Ti", "Ti", "F", "F", "F", "F", "F", "F", "F", "F", "C", "C", "C", "C", "C", "C", "C", "C", "C", "C", "C", "C", "C", "C", "C", "C", "C", "C", "C", "C", "C", "C", "C", "C", "C", "C", "C", "C", "C", "C", "C", "C", "C", "C", "C", "C", "C", "C", "C", "C", "C", "C", "C", "C", "C", "C", "C", "C", "C", "C", "C", "C", "C", "C", "C", "C", "C", "C", "C", "C", "C", "C", "C", "C", "C", "C", "C", "C", "C", "C", "C", "C", "C", "C", "C", "C", "C", "C", "C", "C", "C", "C", "C", "C", "C", "C", "C", "C", "C", "C", "C", "C", "C", "C", "C", "C", "C", "C", "C", "C", "C", "C", "C", "C", "C", "C", "C", "C", "C", "C", "C", "C", "C", "C", "C", "C", "C", "C", "C", "C", "C", "C", "C", "C", "C", "C", "C", "C", "C", "C", "C", "C", "C", "C", "C", "C", "C", "C", "C", "C", "C", "C", "C", "C", "C", "C", "C", "C", "C", "C", "C", "C", "F", "F", "F", "F", "F", "F", "F", "F", "Ti", "Ti", "Ti", "Ti", "Ti", "B", "B", "B", "B", "B", "B", "B", "B", "B", "B", "Ti", "Ti", "Ti", "Ti", "Ti", "B", "B", "B", "B", "B", "B", "B", "B", "B", "B", "Ti", "Ti", "Ti", "Ti", "Ti", "B", "B", "B", "B", "B", "B", "B", "B", "B", "B", "Ti", "Ti", "Ti", "Ti", "Ti", "B", "B", "B", "B", "B", "B", "B", "B", "B", "B"], "cartesian_positions_angstrom": [[-0.325, 9.308, -13.903], [1.694, 5.283, -13.9], [-2.333, 3.265, -13.902], [0.684, 2.253, -13.9], [-1.329, 6.285, -13.899], [0.686, 7.293, -13.04], [2.693, 3.267, -13.037], [-3.344, 5.277, -13.039], [3.707, 6.286, -13.036], [-0.315, 4.268, -13.034], [1.188, 8.801, -12.154], [3.196, 4.775, -12.145], [-0.82, 2.758, -12.143], [0.182, 5.784, -12.139], [-2.841, 6.783, -12.138], [-0.829, 7.804, -11.421], [-1.835, 4.765, -11.412], [2.197, 6.802, -11.401], [0.178, 0.724, -11.398], [1.191, 3.768, -11.384], [1.26, 5.01, -9.248], [1.253, 2.531, -9.24], [-1.26, 7.54, -9.231], [-1.266, 5.041, -9.228], [-3.762, 5.059, -9.221], [3.776, 5.032, -9.219], [1.256, 7.518, -9.213], [-1.25, 2.504, -9.211], [1.259, 2.971, -7.909], [1.261, 4.574, -7.912], [1.262, 7.998, -7.905], [3.783, 4.583, -7.909], [-1.252, 8.008, -7.905], [-3.774, 4.578, -7.909], [-1.26, 2.963, -7.906], [-1.261, 4.568, -7.905], [2.521, 4.961, -7.138], [2.522, 2.582, -7.139], [0.002, 2.586, -7.131], [-0.002, 4.959, -7.141], [0.004, 7.619, -7.132], [-2.516, 4.958, -7.135], [0.002, 9.995, -7.13], [-2.515, 2.584, -7.13], [-0.0, 1.254, -6.311], [2.521, 6.288, -6.311], [-2.515, 6.286, -6.316], [0.0, 6.288, -6.315], [2.517, 3.772, -6.151], [0.002, 8.808, -6.145], [-0.001, 3.777, -6.145], [-2.516, 3.77, -6.144], [-1.259, 6.29, -5.386], [1.262, 1.256, -5.387], [1.261, 6.288, -5.385], [-1.258, 1.258, -5.384], [3.776, 3.777, -5.292], [1.26, 3.777, -5.292], [-1.259, 3.777, -5.287], [1.26, 8.811, -5.29], [-1.261, 5.043, -4.447], [-1.256, 2.507, -4.45], [3.777, 5.047, -4.448], [1.259, 7.541, -4.45], [-1.264, 7.544, -4.447], [-3.776, 5.041, -4.449], [1.261, 2.507, -4.452], [1.259, 5.041, -4.446], [0.0, 0.0, -3.561], [0.0, 2.518, -3.561], [-2.518, 2.518, -3.561], [-2.518, 5.036, -3.561], [2.518, 2.518, -3.561], [2.518, 5.036, -3.561], [0.0, 5.036, -3.561], [0.0, 7.553, -3.561], [0.0, 1.259, -2.67], [0.0, 3.777, -2.67], [-2.518, 3.777, -2.67], [-2.518, 6.294, -2.67], [2.518, 3.777, -2.67], [2.518, 6.294, -2.67], [0.0, 6.294, -2.67], [0.0, 8.812, -2.67], [-3.777, 3.777, -1.78], [1.259, 1.259, -1.78], [-1.259, 1.259, -1.78], [-1.259, 3.777, -1.78], [-1.259, 6.294, -1.78], [3.777, 3.777, -1.78], [1.259, 3.777, -1.78], [1.259, 6.294, -1.78], [-3.777, 5.036, -0.89], [1.259, 2.518, -0.89], [-1.259, 2.518, -0.89], [-1.259, 5.036, -0.89], [-1.259, 7.553, -0.89], [3.777, 5.036, -0.89], [1.259, 5.036, -0.89], [1.259, 7.553, -0.89], [-2.518, 2.518, 0.0], [-2.518, 5.036, 0.0], [0.0, 0.0, 0.0], [0.0, 2.518, 0.0], [0.0, 5.036, 0.0], [0.0, 7.553, 0.0], [2.518, 2.518, 0.0], [2.518, 5.036, 0.0], [-2.518, 3.777, 0.89], [-2.518, 6.294, 0.89], [0.0, 1.259, 0.89], [0.0, 3.777, 0.89], [0.0, 6.294, 0.89], [0.0, 8.812, 0.89], [2.518, 3.777, 0.89], [2.518, 6.294, 0.89], [-1.259, 1.259, 1.78], [-1.259, 3.777, 1.78], [-3.777, 3.777, 1.78], [1.259, 1.259, 1.78], [1.259, 3.777, 1.78], [1.259, 6.294, 1.78], [-1.259, 6.294, 1.78], [3.777, 3.777, 1.78], [-1.259, 2.518, 2.67], [-1.259, 5.036, 2.67], [-3.777, 5.036, 2.67], [1.259, 2.518, 2.67], [1.259, 5.036, 2.67], [1.259, 7.553, 2.67], [-1.259, 7.553, 2.67], [3.777, 5.036, 2.67], [0.0, 0.0, 3.561], [0.0, 2.518, 3.561], [-2.518, 2.518, 3.561], [-2.518, 5.036, 3.561], [2.518, 2.518, 3.561], [2.518, 5.036, 3.561], [0.0, 5.036, 3.561], [0.0, 7.553, 3.561], [0.008, 1.262, 4.45], [-2.529, 3.777, 4.447], [0.009, 8.81, 4.448], [-2.529, 6.292, 4.449], [2.511, 6.296, 4.446], [0.007, 6.293, 4.448], [0.009, 3.777, 4.445], [2.505, 3.776, 4.449], [-1.26, 1.259, 5.29], [-1.259, 3.777, 5.287], [-1.26, 6.296, 5.291], [3.776, 3.777, 5.288], [1.26, 6.295, 5.384], [1.258, 8.809, 5.382], [1.257, 1.258, 5.388], [1.255, 3.774, 5.387], [-1.261, 2.517, 6.146], [-1.261, 5.037, 6.145], [-1.261, 7.554, 6.145], [3.777, 5.036, 6.145], [-3.776, 5.032, 6.309], [1.257, 7.554, 6.314], [1.259, 2.518, 6.316], [1.257, 5.035, 6.315], [-2.449, 5.035, 7.125], [-0.077, 7.552, 7.133], [4.965, 5.036, 7.134], [-0.074, 5.037, 7.135], [-2.449, 2.521, 7.132], [-2.447, 7.554, 7.132], [2.591, 5.033, 7.138], [-0.072, 2.52, 7.136], [-0.468, 3.78, 7.899], [2.981, 3.772, 7.902], [2.977, 6.297, 7.901], [-0.445, 8.81, 7.906], [-2.072, 3.782, 7.903], [-0.462, 6.293, 7.906], [-2.073, 6.292, 7.9], [-0.459, 1.259, 7.908], [0.034, 8.812, 9.207], [-2.558, 6.301, 9.206], [-2.514, 3.779, 9.211], [0.003, 3.779, 9.219], [2.511, 6.296, 9.223], [2.512, 3.776, 9.229], [0.01, 6.283, 9.224], [-0.035, 1.256, 9.239], [3.572, 6.408, 11.374], [0.526, 7.416, 11.384], [-0.467, 4.396, 11.388], [-3.479, 5.411, 11.39], [2.565, 3.38, 11.413], [1.547, 5.403, 12.121], [-2.481, 3.385, 12.123], [0.546, 2.383, 12.128], [-0.464, 9.434, 12.13], [-1.471, 6.41, 12.138], [2.05, 6.916, 13.017], [1.045, 3.893, 13.024], [0.04, 0.871, 13.024], [-1.973, 4.896, 13.026], [-0.967, 7.921, 13.032], [3.062, 4.904, 13.886], [-0.97, 2.882, 13.886], [1.048, 8.929, 13.887], [0.04, 5.906, 13.889], [-2.982, 6.912, 13.891], [2.051, 6.914, 14.784], [-1.975, 4.898, 14.788], [0.04, 0.872, 14.787], [-0.966, 7.921, 14.79], [1.045, 3.894, 14.787], [-2.48, 3.387, 15.646], [-1.471, 6.409, 15.648], [0.541, 2.382, 15.647], [-0.464, 9.431, 15.647], [1.549, 5.402, 15.646], [-3.486, 5.403, 16.517], [2.556, 3.389, 16.516], [-0.465, 4.396, 16.516], [3.564, 6.41, 16.515], [0.543, 7.418, 16.517], [-2.48, 3.388, 17.394], [-1.473, 6.409, 17.395], [0.541, 2.381, 17.394], [-0.466, 9.431, 17.395], [1.549, 5.402, 17.394], [-1.976, 4.898, 18.261], [-0.97, 7.919, 18.261], [1.045, 3.891, 18.26], [0.038, 0.87, 18.26], [2.052, 6.912, 18.26], [-2.983, 6.912, 19.137], [3.059, 4.899, 19.137], [0.038, 5.905, 19.135], [-0.97, 2.883, 19.135], [1.046, 8.927, 19.135], [-1.975, 4.897, 20.008], [-0.97, 7.918, 20.008], [1.043, 3.89, 20.008], [0.037, 0.869, 20.008], [2.049, 6.912, 20.008], [-1.47, 6.407, 20.87], [-0.465, 9.427, 20.866], [1.542, 5.4, 20.868], [0.539, 2.379, 20.866], [-2.481, 3.386, 20.868]]}, "structure_relaxed_in_r2scan": {"lattice_angstrom": [[5.035, 5.035, 0.0], [-5.035, 5.035, 0.0], [-1.14, 2.111, 36.588]], "species": ["Ti", "Ti", "Ti", "Ti", "Ti", "B", "B", "B", "B", "B", "B", "B", "B", "B", "B", "Ti", "Ti", "Ti", "Ti", "Ti", "F", "F", "F", "F", "F", "F", "F", "F", "C", "C", "C", "C", "C", "C", "C", "C", "C", "C", "C", "C", "C", "C", "C", "C", "C", "C", "C", "C", "C", "C", "C", "C", "C", "C", "C", "C", "C", "C", "C", "C", "C", "C", "C", "C", "C", "C", "C", "C", "C", "C", "C", "C", "C", "C", "C", "C", "C", "C", "C", "C", "C", "C", "C", "C", "C", "C", "C", "C", "C", "C", "C", "C", "C", "C", "C", "C", "C", "C", "C", "C", "C", "C", "C", "C", "C", "C", "C", "C", "C", "C", "C", "C", "C", "C", "C", "C", "C", "C", "C", "C", "C", "C", "C", "C", "C", "C", "C", "C", "C", "C", "C", "C", "C", "C", "C", "C", "C", "C", "C", "C", "C", "C", "C", "C", "C", "C", "C", "C", "C", "C", "C", "C", "C", "C", "C", "C", "C", "C", "C", "C", "C", "C", "C", "C", "C", "C", "C", "C", "C", "C", "C", "C", "C", "C", "C", "C", "C", "C", "C", "C", "F", "F", "F", "F", "F", "F", "F", "F", "Ti", "Ti", "Ti", "Ti", "Ti", "B", "B", "B", "B", "B", "B", "B", "B", "B", "B", "Ti", "Ti", "Ti", "Ti", "Ti", "B", "B", "B", "B", "B", "B", "B", "B", "B", "B", "Ti", "Ti", "Ti", "Ti", "Ti", "B", "B", "B", "B", "B", "B", "B", "B", "B", "B", "Ti", "Ti", "Ti", "Ti", "Ti", "B", "B", "B", "B", "B", "B", "B", "B", "B", "B"], "cartesian_positions_angstrom": [[-0.323, 9.317, -14.454], [1.692, 5.291, -14.453], [-2.336, 3.278, -14.454], [0.685, 2.268, -14.454], [-1.33, 6.297, -14.453], [0.684, 7.305, -13.57], [2.698, 3.275, -13.571], [-3.343, 5.289, -13.571], [3.706, 6.297, -13.573], [-0.32, 4.283, -13.57], [1.188, 8.815, -12.676], [3.202, 4.786, -12.675], [-0.825, 2.773, -12.675], [0.182, 5.795, -12.674], [-2.841, 6.8, -12.675], [-0.831, 7.802, -11.953], [-1.828, 4.792, -11.957], [2.198, 6.808, -11.966], [0.179, 0.752, -11.967], [1.19, 3.78, -11.964], [1.257, 5.027, -9.217], [1.269, 2.523, -9.22], [-1.267, 7.552, -9.226], [-1.264, 5.036, -9.218], [-3.77, 5.044, -9.21], [3.781, 5.054, -9.208], [1.258, 7.541, -9.208], [-1.25, 2.502, -9.204], [1.262, 2.976, -7.926], [1.263, 4.574, -7.921], [1.258, 8.013, -7.916], [3.78, 4.582, -7.921], [-1.257, 8.019, -7.924], [-3.773, 4.576, -7.915], [-1.257, 2.971, -7.918], [-1.256, 4.569, -7.918], [2.522, 4.955, -7.13], [2.52, 2.596, -7.137], [0.005, 2.598, -7.131], [0.004, 4.958, -7.134], [-0.002, 7.633, -7.132], [-2.514, 4.954, -7.129], [0.003, 9.99, -7.129], [-2.518, 2.597, -7.128], [0.002, 1.259, -6.318], [2.522, 6.294, -6.316], [-2.518, 6.295, -6.32], [0.001, 6.295, -6.318], [2.519, 3.776, -6.147], [0.0, 8.812, -6.144], [0.003, 3.777, -6.148], [-2.515, 3.774, -6.142], [-1.26, 6.293, -5.393], [1.259, 1.257, -5.392], [1.263, 6.294, -5.393], [-1.255, 1.258, -5.39], [3.776, 3.773, -5.293], [1.261, 3.778, -5.294], [-1.254, 3.777, -5.293], [1.26, 8.809, -5.293], [-1.258, 5.044, -4.45], [-1.258, 2.508, -4.452], [3.776, 5.042, -4.452], [1.259, 7.542, -4.45], [-1.26, 7.541, -4.45], [-3.777, 5.042, -4.451], [1.258, 2.508, -4.452], [1.259, 5.046, -4.45], [0.0, 0.0, -3.561], [0.0, 2.518, -3.561], [-2.518, 2.518, -3.561], [-2.518, 5.036, -3.561], [2.518, 2.518, -3.561], [2.518, 5.036, -3.561], [0.0, 5.036, -3.561], [0.0, 7.553, -3.561], [0.0, 1.259, -2.67], [0.0, 3.777, -2.67], [-2.518, 3.777, -2.67], [-2.518, 6.294, -2.67], [2.518, 3.777, -2.67], [2.518, 6.294, -2.67], [0.0, 6.294, -2.67], [0.0, 8.812, -2.67], [-3.777, 3.777, -1.78], [1.259, 1.259, -1.78], [-1.259, 1.259, -1.78], [-1.259, 3.777, -1.78], [-1.259, 6.294, -1.78], [3.777, 3.777, -1.78], [1.259, 3.777, -1.78], [1.259, 6.294, -1.78], [-3.777, 5.036, -0.89], [1.259, 2.518, -0.89], [-1.259, 2.518, -0.89], [-1.259, 5.036, -0.89], [-1.259, 7.553, -0.89], [3.777, 5.036, -0.89], [1.259, 5.036, -0.89], [1.259, 7.553, -0.89], [-2.518, 2.518, 0.0], [-2.518, 5.036, 0.0], [0.0, 0.0, 0.0], [0.0, 2.518, 0.0], [0.0, 5.036, 0.0], [0.0, 7.553, 0.0], [2.518, 2.518, 0.0], [2.518, 5.036, 0.0], [-2.518, 3.777, 0.89], [-2.518, 6.294, 0.89], [0.0, 1.259, 0.89], [0.0, 3.777, 0.89], [0.0, 6.294, 0.89], [0.0, 8.812, 0.89], [2.518, 3.777, 0.89], [2.518, 6.294, 0.89], [-1.259, 1.259, 1.78], [-1.259, 3.777, 1.78], [-3.777, 3.777, 1.78], [1.259, 1.259, 1.78], [1.259, 3.777, 1.78], [1.259, 6.294, 1.78], [-1.259, 6.294, 1.78], [3.777, 3.777, 1.78], [-1.259, 2.518, 2.67], [-1.259, 5.036, 2.67], [-3.777, 5.036, 2.67], [1.259, 2.518, 2.67], [1.259, 5.036, 2.67], [1.259, 7.553, 2.67], [-1.259, 7.553, 2.67], [3.777, 5.036, 2.67], [0.0, 0.0, 3.561], [0.0, 2.518, 3.561], [-2.518, 2.518, 3.561], [-2.518, 5.036, 3.561], [2.518, 2.518, 3.561], [2.518, 5.036, 3.561], [0.0, 5.036, 3.561], [0.0, 7.553, 3.561], [0.011, 1.259, 4.45], [-2.527, 3.777, 4.452], [0.006, 8.812, 4.451], [-2.524, 6.294, 4.452], [2.508, 6.294, 4.45], [0.01, 6.294, 4.451], [0.011, 3.776, 4.45], [2.507, 3.777, 4.45], [-1.258, 1.261, 5.293], [-1.257, 3.774, 5.294], [-1.257, 6.294, 5.296], [3.774, 3.776, 5.294], [1.26, 6.294, 5.395], [1.256, 8.813, 5.391], [1.26, 1.259, 5.392], [1.26, 3.777, 5.395], [-1.259, 2.517, 6.148], [-1.256, 5.034, 6.143], [-1.261, 7.554, 6.143], [3.776, 5.036, 6.144], [-3.778, 5.036, 6.317], [1.256, 7.554, 6.318], [1.258, 2.518, 6.321], [1.259, 5.035, 6.322], [-2.436, 5.037, 7.124], [-0.084, 7.549, 7.13], [4.952, 5.037, 7.131], [-0.08, 5.033, 7.134], [-2.439, 2.516, 7.13], [-2.437, 7.556, 7.134], [2.6, 5.036, 7.137], [-0.08, 2.52, 7.137], [-0.466, 3.778, 7.92], [2.987, 3.777, 7.917], [2.985, 6.297, 7.917], [-0.459, 8.81, 7.916], [-2.057, 3.778, 7.908], [-0.467, 6.291, 7.914], [-2.058, 6.292, 7.912], [-0.461, 1.26, 7.92], [0.031, 8.816, 9.208], [-2.534, 6.286, 9.209], [-2.528, 3.781, 9.199], [0.001, 3.777, 9.23], [2.541, 6.293, 9.226], [2.515, 3.781, 9.239], [0.016, 6.284, 9.213], [-0.006, 1.261, 9.222], [3.566, 6.388, 11.787], [0.544, 7.402, 11.794], [-0.448, 4.375, 11.784], [-3.471, 5.39, 11.799], [2.568, 3.38, 11.771], [1.557, 5.388, 12.505], [-2.47, 3.372, 12.506], [0.554, 2.364, 12.504], [-0.456, 9.418, 12.506], [-1.462, 6.394, 12.506], [2.059, 6.898, 13.402], [1.057, 3.875, 13.399], [0.048, 0.856, 13.402], [-1.961, 4.881, 13.402], [-0.962, 7.907, 13.401], [3.069, 4.886, 14.282], [-0.959, 2.867, 14.283], [1.056, 8.913, 14.285], [0.048, 5.891, 14.283], [-2.973, 6.896, 14.283], [2.063, 6.897, 15.168], [-1.964, 4.883, 15.168], [0.048, 0.856, 15.169], [-0.96, 7.906, 15.167], [1.056, 3.876, 15.166], [-2.469, 3.372, 16.03], [-1.462, 6.394, 16.03], [0.552, 2.366, 16.03], [-0.456, 9.416, 16.03], [1.559, 5.387, 16.03], [-3.476, 5.386, 16.894], [2.566, 3.373, 16.893], [-0.456, 4.38, 16.893], [3.573, 6.394, 16.894], [0.552, 7.402, 16.893], [-2.469, 3.373, 17.78], [-1.462, 6.394, 17.78], [0.552, 2.366, 17.78], [-0.455, 9.416, 17.78], [1.559, 5.387, 17.78], [-1.966, 4.884, 18.639], [-0.959, 7.905, 18.639], [1.055, 3.876, 18.639], [0.048, 0.855, 18.639], [2.062, 6.898, 18.639], [-2.973, 6.897, 19.526], [3.07, 4.884, 19.526], [0.048, 5.891, 19.526], [-0.959, 2.87, 19.525], [1.055, 8.912, 19.525], [-1.966, 4.884, 20.388], [-0.959, 7.905, 20.389], [1.056, 3.876, 20.388], [0.048, 0.855, 20.388], [2.062, 6.898, 20.388], [-1.463, 6.395, 21.251], [-0.456, 9.416, 21.251], [1.56, 5.387, 21.25], [0.552, 2.366, 21.25], [-2.469, 3.373, 21.249]]}}], "notes_on_the_results": {"notes": ["the search could add or remove atoms at the chemical potentials given, as if from a reservoir, and the interface energy includes what that gained; had the two crystals been their only source, with pure elements left over, the same cells would give 0.92 J/m², or less if those elements reacted in turn"]}, "run_times": ["structure search with the learned potential PET-MAD, 3 runs (181 to 261 atoms): 1,361 to 1,842 s each on 16 vCPUs (AMD EPYC).", "r²SCAN relaxation in our DFT code (248 atoms): 2,741 s on 16 vCPUs (Intel Xeon).", "r²SCAN single point in our DFT code (248 atoms): 1,866 s on 16 vCPUs (Intel Xeon)."]}